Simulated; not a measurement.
{"formula": "La8Ru2Rh3", "space_group": "C2/m", "property": "plasma frequency and Fermi velocity", "method": {"name": "r²SCAN", "program": "The DFT code and BoltzTraP2 26.3.1", "known_error": "In our tests on 28 metals, its plasma frequencies missed the measured ones by 13% in the median and were mostly too high, most of all in the magnets Fe and FeSn, at 1.7 and 2.6 times the measured."}, "notes": ["BoltzTraP2 interpolated the bands from 3314 irreducible k-points. The sums over the Fermi surface are at 300 K, without spin–orbit coupling. The plasma frequency is Drude's, unscreened. All electrons are taken to have one mean free path λ, which isn't calculated. Correlations that make electrons heavier are left out."], "values": {"plasma_frequency_eV": 2.38, "rms_fermi_velocity_1e5_m_per_s": 3.34, "resistivity_times_mean_free_path_1e-16_ohm_m2": 31.0, "lowest_plasma_frequency_eV": 2.32, "highest_plasma_frequency_eV": 2.44, "resistivity_times_mean_free_path_along_best_axis_1e-16_ohm_m2": 29.7, "resistivity_times_mean_free_path_along_worst_axis_1e-16_ohm_m2": 32.3}, "structure": {"cell": {"a": 14.463, "b": 8.345, "c": 6.924, "beta": 110.69}, "sites": [["La", "4i", 0.1235, 0, 0.7465], ["La", "4i", 0.3743, 0, 0.2805], ["La", "8j", 0.1279, 0.2447, 0.2593], ["Ru", "4i", 0.2629, 0, 0.5701], ["Rh", "2a", 0, 0, 0], ["Rh", "4h", 0, 0.2577, 0.5]], "relaxed_in": "r²SCAN", "starting_structure": "a calculated one from the Alexandria database"}, "ground_state": {"method": "r²SCAN", "program": "dft", "energy_above_hull_meV_per_atom": 52, "magnetic_order": "none"}, "notes_on_the_results": {"notes": ["The plasma frequency is 2.44 eV along b, 2.37 at 3° from the normal to the bc plane and 2.32 at 3° from c, with a root mean square of 2.38. On their own k-mesh, these sums have 0.58 states per eV and atom at the Fermi level.", "The resistivity times λ is 29.7 × 10⁻¹⁶ Ω m² along b, 31.2 at 17° from the normal to the bc plane and 32.3 at 17° from c, with a harmonic mean of 31.0."]}, "run_times": {"this_property": ["r²SCAN single point with band energies, 13 runs (13 atoms, 135 k-points): from 20 s (bands at 65 k-points) to 2.0 min (bands at 828 k-points) on 16 vCPUs (AMD EPYC), summing to 17 min.", "BoltzTraP2, band interpolation and Boltzmann transport, 4 runs (13 atoms, 6 bands): from 2 s (65 irreducible k-points) to 6 s (1,098 irreducible k-points) on 4 vCPUs (Intel Xeon), summing to 13 s.", "BoltzTraP2, band interpolation and Boltzmann transport (13 atoms, 6 bands, 3,314 irreducible k-points): 26 s on 32 vCPUs (AMD EPYC).", "Together these used 4.7 vCPU-hours."]}}